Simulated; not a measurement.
{"formula": "Ni3RhSi4", "space_group": "Pm", "property": "optical response and colour of a metal", "method": {"name": "r²SCAN", "program": "dft", "known_error": "In our tests on 21 metals, its reflectance near 633 nm missed the measured one by 4 percentage points in the median, but by 19 to 28 in copper, TiN and AuAl₂, and in an earlier test by 38 in VN."}, "notes": ["The spectrum is that of independent particles, without local fields or spin–orbit coupling. The free electrons' damping isn't calculated, but taken as 0.1 eV. The transitions between bands are smeared by 0.1 eV, and their lifetimes, which would smooth peaks and dips, are left out.", "A reflectance is a flat surface's at normal incidence, and the colour is that of its mirror reflection in daylight. They and ε are means over polarisations. The film is free-standing and has that mean ε, and the sunlight is AM1.5G. The sphere is far smaller than the wavelength, and a value for a range is a mean over photon energy.", "The lowest plasmon is taken as the first energy at which ε₁ rises through zero with an ε₂ under 2, or under 5 if that zero is sharp. The strongest peak of energy loss can lie far higher. Over 8 eV ε₁ often grazes zero, so the plasmon can be many eV wide, and another zero could have counted. Its energy hasn't been tested against measurement."], "structure": {"cell": {"a": 5.256, "b": 3.264, "c": 5.807, "beta": 90.01}, "sites": [["Ni", "1a", 0, 0, 0], ["Ni", "1a", 0.496, 0, 0.8914], ["Ni", "1b", 0.5089, 0.5, 0.5105], ["Rh", "1b", 0.0081, 0.5, 0.387], ["Si", "1a", 0.3282, 0, 0.2699], ["Si", "1a", 0.8186, 0, 0.6328], ["Si", "1b", 0.1859, 0.5, 0.7775], ["Si", "1b", 0.6817, 0.5, 0.1158]], "relaxed_in": "r²SCAN", "starting_structure": "a calculated one, made by putting other elements into a structure from the Materials Project or the Crystallography Open Database and relaxing it with the learned potential PET-OMat"}, "values": {"unscreened_plasma_energy_of_free_electrons_eV": 4.28, "least_unscreened_plasma_energy_over_polarisations_eV": 2.99, "polarisation_of_plasmon_and_onset": "in the direction in which the crystal conducts best", "lowest_plasmon_eV": 20.77, "interband_onset_eV": null, "reflectance_percent": {"450 nm": 47, "550 nm": 48, "633 nm": 48, "650 nm": 47}, "permittivity_at_633_nm": {"ε1": 8.5, "ε2": 18}, "interband_ε2": {"0.5 eV": 48, "0.75 eV": 19, "1 eV": 14, "1.25 eV": 14, "1.5 eV": 15, "2 eV": 18, "3 eV": 14, "5 eV": 13}, "colour_CIELAB": {"L*": 75, "a*": -1, "b*": 1, "C*": 2}, "sunlight_absorbed_by_an_opaque_piece_percent": 49, "daylight_through_a_10_nm_film_percent": 24, "width_of_hyperbolic_range_eV": 0.0, "absorption_of_a_small_sphere_in_water_um2_per_um3": {"400 to 700 nm": 12, "700 to 1350 nm": 6.7}, "mean_interband_ε2_from_800_to_2500_nm": 20}, "ground_state": {"method": "r²SCAN", "program": "dft", "energy_above_hull_meV_per_atom": 4, "magnetic_order": "none"}, "notes_on_the_results": {"notes": ["The free electrons' plasma energy is 4.28 eV (4.8 along a, 4.8 along b and 3.0 along c). The plasmon is given for light polarised in the direction in which the crystal conducts best. That polarisation's ε₁ first rises through zero at 1.09 eV, but with an ε₂ of 9.5 that is too damped to count as a plasmon. The lowest zero that is sharp, or has little loss, is the plasmon at 20.77 eV.", "Up to 8 eV, the mean ε₂ of the transitions between bands has local peaks of 50 at 0.4 eV and 19 at 2.2 eV. For light polarised in the direction in which the crystal conducts best, the ε₂ of the transitions between bands is already over 1 at 0.3 eV, the lowest energy that is looked at, so no onset is given. A clear window, in which it stays under 1 just above the plasmon, is looked for only where the plasmon lies under 5 eV.", "At 633 nm, depending on the polarisation, the reflectance runs from 43 to 51%, a contrast of 7 points by the unrounded values.", "Between 0.5 and 5 eV, a small sphere of it in water absorbs with its most prominent peak at 1.04 eV, where its cross-section for each volume is 8.1 μm² per μm³ and ε is −2.6 + 8.9i for the polarisation that absorbs most. By 5 eV that cross-section has risen further, to 36. The sphere's plasmon needs ε₁ near −3.5 and a small ε₂.", "From 5.22 eV to 5.51 eV, ε₁ is negative for one polarisation and positive for another, and that is the widest of several such stretches. But to count as hyperbolic it has to be larger in size than ε₂ in both, and no such range is 0.05 eV wide. Within that stretch it comes nearest at 5.39 eV, where ε is −0.85 + 14i nearly perpendicular to the ab plane and 0.83 + 13i at 6° from a."]}, "run_times": {"this_property": ["r²SCAN single point with independent-particle optics (8 atoms, 560 k-points, 140-point k-mesh for the optics, 99 bands, k·p interpolation between the k-points): 1.7 min on 4 vCPUs (AMD EPYC)."]}}